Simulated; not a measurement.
{"formula": "Ti4Rh3Pd", "space_group": "Pmma", "property": "electric field gradients and quadrupole couplings", "method": {"name": "r²SCAN", "program": "our DFT code", "known_error": "In our tests on 74 crystals, none a known magnet or with a U, 83 quadrupole couplings lay typically 10% from the measured ones, but small ones can be far off, and in four salts with nearly degenerate d orbitals Fe's Mössbauer splittings were mostly 1.6 to 3 times too large."}, "notes": ["The gradients are for atoms at rest. Vzz is the tensor's principal value of largest size. A coupling is the size of eQVzz/h, for the isotope's tabulated quadrupole moment Q (Stone, IAEA, INDC(NDS)-0833, 2021). A site's number counts its element's sites in the structure's order.", "The gradient at Pd is what is left of large parts that cancel. In our repeats of gradients over 0.3 × 10²¹ V/m² that passed our other checks, our DFT code's and VASP's sizes differed by over a quarter at 3 of 36 sites of Pd and 12 of 55 of Pt.", "The gradients are those of the magnetic state, whose order, uneven filling of the orbitals or slight distortion can give a site a gradient or an asymmetry that the structure's symmetry forbids. Where it makes a site's atoms differ, the largest is given. An NQR line leaves out the hyperfine field of that order, which would split it."], "caution": "Some of these results are doubtful; see the notes after them.", "structure": {"cell": {"a": 8.941, "b": 5.787, "c": 4.621}, "sites": [["Ti", "4g", 0, 0.2459, 0], ["Ti", "4k", 0.25, 0.2461, 0.4365], ["Rh", "2c", 0, 0, 0.5], ["Rh", "2e", 0.25, 0, 0.9167], ["Rh", "2f", 0.25, 0.5, 0.9254], ["Pd", "2d", 0, 0.5, 0.5]], "relaxed_in": "r²SCAN", "starting_structure": "a calculated one from the Alexandria database"}, "values": {"sites": {"Ti1": {"Vzz_1e21_V_per_m2": -0.92, "asymmetry": 0.64, "Vzz_axis": "at 33° to its shortest bond (to Rh)", "isotope": "49Ti", "quadrupole_coupling_size_MHz": 5.5, "highest_NQR_line_MHz": 1.13}, "Ti2": {"Vzz_1e21_V_per_m2": -0.88, "asymmetry": 0.44, "Vzz_axis": "at 15° to its shortest bond (to Rh)", "isotope": "49Ti", "quadrupole_coupling_size_MHz": 5.26, "highest_NQR_line_MHz": 1.1}, "Rh1": {"Vzz_1e21_V_per_m2": 4.04, "asymmetry": 0.48}, "Rh2": {"Vzz_1e21_V_per_m2": -2.05, "asymmetry": 0.04}, "Rh3": {"Vzz_1e21_V_per_m2": -3.46, "asymmetry": 0.56}, "Pd": {"Vzz_1e21_V_per_m2": 5.46, "asymmetry": 0.3, "isotope": "105Pd", "quadrupole_coupling_size_MHz": 87.1, "highest_NQR_line_MHz": 25.7}}}, "ground_state": {"method": "r²SCAN", "program": "our DFT code", "energy_above_hull_meV_per_atom": 40, "magnetic_order": "antiferromagnetic"}, "notes_on_the_results": {"notes": ["At Ti2, a coarser mesh of k-points changes the gradient by 5%.", "At Rh1, Rh2, Rh3 and Pd, a coarser mesh of k-points may change the gradient by up to a quarter, or by 0.04 × 10²¹ V/m² where it is small.", "The remaining notes are on the crystal's structure and ground state.", "Only some starts reach its moments, and DFT often gives such a metal moments that the real one lacks, so this one's may not be real."]}, "run_times": {"this_property": ["Our DFT code, r²SCAN single point with electric field gradients, 2 runs (32 atoms, spin-polarised): 86 s (120 k-points) and 2.4 min (224 k-points) on 16 vCPUs (Intel Xeon)."]}}